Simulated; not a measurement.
{"material": "YNi on InGaP₂(110)", "family": "metallic compounds on III–V and II–VI semiconductors", "design": {"semiconductor": "InGaP2", "face": "(110)", "contact": "YNi"}, "name": "YNi on InGaP₂(110)", "semiconductor": "InGaP2", "semiconductor_face": "(110)", "contact": "YNi", "contact_structure": "relaxed from COD 2106095", "contact_space_group": "Pnma", "spin": "none, so any magnetic order is left out", "terminating_element": null, "segregated_element": null, "method": "Periodic cells of alternating semiconductor and contact, each with two interfaces and its own orientation of the contact, which takes the strain. The learned potential PET-MAD chose each cell's endings and arrangement. Our DFT code then relaxed all but the semiconductor's middle in r²SCAN (PAW, 480 eV). A barrier joins r²SCAN's Fermi level to the bulk's HSE06 band edges through the electrostatic potential in that middle, with spin–orbit coupling in the valence edge. It and the interface energy are means of the cell's two interfaces. The interface energy is against the bulk semiconductor and the strained contact, whose strain energy is the learned potential's, at the chemical potentials given, which are in the middle of any range that is left free, and against the pure element for any added atoms. That with no reservoir has each cell at the potentials that favour it least, of those that the two crystals allow with the difference between the two mixed elements held as given. A relaxation has settled once its forces are under 0.12 eV/Å and the next step promises under 0.03 eV, or once they are under 0.35 eV/Å and two steps have gained under 0.03 eV.", "check_against_measurements": {"summary": "This method failed its comparison with measurements on such contacts. Against 47 published barriers of cleanly laid contacts on III–V crystals, nearly all pure metals and two on an antimony-covered face, it was 0.30 eV off (root mean square), and 0.19 eV too low on average. The difference between two contacts on one crystal was 0.22 eV off, which is worse than the 0.17 eV of predicting none, though the difference between two semiconductors under one metal did beat that. These compounds, the ordered alloys and interface energies are unchecked. So these values are this method's, and aren't known to be a real contact's.", "properties": {}}, "notes": ["every interface is clean and at 0 K; the search lets the outer 3 to 4 Å of each crystal mix, which for a reactive metal can take up most or all of the contact, as that may be only 11 Å thick", "the search is short and can miss the lowest arrangement, and the barriers have no image lowering or band bending", "the k-mesh is shifted to leave out the zone's centre, so states at a band's very edge aren't sampled; a negative barrier means that the Fermi level lies in the band, and its size is rough", "VASP supplied the band edges' small steps from the k-mesh to the true extrema, and the spin–orbit shift", "the two mixed elements' chemical potentials differ as the energies of formation of InP and GaP do, or as nearly as the contact allows", "InGaP₂ is an ordered crystal, which stands for the alloy with equal parts"], "caution": "Some of these results are doubtful; see the notes after them.", "electron_barrier_eV": 0.65, "hole_barrier_eV": 1.08, "hse06_band_gap_eV": 1.73, "interface_energy_J_per_m2": -1.56, "interface_energy_with_no_reservoir_J_per_m2": -1.03, "values_are": "means over the cells", "cells_without_a_result": 0, "barrier_standard_error_eV": 0.14, "barrier_standard_error_is": "from the difference between a cell's two interfaces", "chemical_potentials_against_the_elements_eV": {"In": -0.35, "Ga": -0.64, "P": -0.35, "Y": -0.39, "Ni": -0.39}, "cells": [{"contact_face": "(100)", "contact_strains_percent": [4.1, -1.7], "area_angstrom2": 45.7, "formula": "Ga12In12Ni12P28Y18", "electron_barrier_eV": 0.62, "hole_barrier_eV": 1.11, "interface_energy_J_per_m2": -1.74, "rough_electron_barriers_at_the_semiconductors_upper_and_lower_faces_from_the_field_in_its_middle_eV": [1.04, 0.2], "k_mesh": [4, 4, 1], "largest_force_eV_per_angstrom": 0.083, "relaxation_settled": true, "thickest_mixed_layer_angstrom": 4.5, "contact_atoms": 30, "contact_atoms_over_3.6_angstrom_from_the_semiconductors": 15, "structure_from_the_learned_potential": {"lattice_angstrom": [[4.002, 5.714, 0.0], [-4.002, 5.714, 0.0], [-0.004, -4.586, 39.809]], "species": ["Ni", "Ni", "Ni", "Ni", "Y", "Y", "Y", "Y", "P", "P", "P", "P", "Ga", "Y", "Ga", "In", "In", "P", "P", "Ga", "P", "Ga", "P", "P", "In", "P", "In", "Ga", "P", "Ga", "P", "P", "In", "P", "In", "Ga", "P", "Ga", "P", "P", "In", "P", "In", "Ga", "P", "Ga", "P", "P", "P", "In", "In", "Ga", "Ga", "P", "P", "In", "P", "Y", "In", "Y", "P", "P", "Y", "Y", "Y", "P", "Ni", "Ni", "Ni", "Ni", "Y", "Y", "Y", "Y", "Ni", "Ni", "Ni", "Ni", "Y", "Y", "Y", "Y"], "cartesian_positions_angstrom": [[-0.02, 3.504, -15.331], [-0.017, 9.194, -15.341], [-2.019, 7.932, -14.832], [1.981, 7.923, -14.796], [-2.069, 5.031, -14.043], [2.018, 5.007, -13.984], [-0.02, 2.184, -12.505], [0.005, 7.906, -12.476], [-0.07, 5.055, -12.198], [0.01, 10.752, -12.072], [-2.022, 7.834, -10.468], [2.014, 7.929, -10.458], [1.102, 4.328, -10.31], [-1.975, 5.085, -10.207], [2.913, 5.792, -10.072], [-1.931, 8.562, -7.984], [1.972, 8.531, -7.967], [0.004, 10.3, -8.061], [-0.046, 4.414, -8.018], [4.002, 5.714, -6.003], [-2.001, 7.021, -6.003], [0.0, 5.714, -6.003], [2.001, 7.021, -6.003], [0.0, 10.119, -4.002], [2.001, 2.857, -4.002], [0.0, 4.406, -4.002], [-2.001, 2.857, -4.002], [4.002, 5.714, -2.001], [-2.001, 7.021, -2.001], [0.0, 5.714, -2.001], [2.001, 7.021, -2.001], [0.0, 10.119, 0.0], [2.001, 2.857, 0.0], [0.0, 4.406, 0.0], [-2.001, 2.857, 0.0], [4.002, 5.714, 2.001], [-2.001, 7.021, 2.001], [0.0, 5.714, 2.001], [2.001, 7.021, 2.001], [0.0, 10.119, 4.002], [2.001, 2.857, 4.002], [0.0, 4.406, 4.002], [-2.001, 2.857, 4.002], [4.002, 5.714, 6.003], [-2.001, 7.021, 6.003], [0.0, 5.714, 6.003], [2.001, 7.021, 6.003], [0.028, 10.04, 7.893], [-0.026, 4.402, 8.017], [-2.022, 8.565, 8.04], [2.027, 8.478, 8.098], [0.048, 11.395, 9.748], [-0.064, 5.734, 9.983], [-2.058, 7.14, 10.114], [2.051, 6.986, 10.177], [0.739, 10.192, 12.056], [-0.378, 4.728, 12.25], [-0.051, 1.96, 12.224], [-0.124, 7.473, 12.556], [2.069, 4.66, 13.92], [2.031, 7.548, 14.191], [-2.092, 7.532, 14.345], [-1.91, 4.676, 14.911], [0.071, 7.516, 16.221], [-0.108, 1.739, 16.265], [1.957, 5.116, 16.56], [0.027, 10.298, 17.06], [-0.092, 4.591, 17.091], [-2.036, 3.41, 17.689], [1.966, 3.186, 17.739], [1.958, 6.192, 19.06], [-2.022, 6.014, 18.805], [0.03, 3.224, 19.753], [-0.095, 8.948, 19.738], [0.008, 0.52, 20.889], [-0.073, 6.234, 20.892], [1.971, 7.704, 21.418], [-2.033, 7.626, 21.358], [1.968, 4.89, 22.406], [-2.033, 4.826, 22.389], [0.007, 2.018, 23.36], [-0.067, 7.764, 23.339]]}, "structure_relaxed_in_r2scan": {"lattice_angstrom": [[4.002, 5.714, 0.0], [-4.002, 5.714, 0.0], [-0.001, -4.568, 39.801]], "species": ["Ni", "Ni", "Ni", "Ni", "Y", "Y", "Y", "Y", "P", "P", "P", "P", "Ga", "Y", "Ga", "In", "In", "P", "P", "Ga", "P", "Ga", "P", "P", "In", "P", "In", "Ga", "P", "Ga", "P", "P", "In", "P", "In", "Ga", "P", "Ga", "P", "P", "In", "P", "In", "Ga", "P", "Ga", "P", "P", "P", "In", "In", "Ga", "Ga", "P", "P", "In", "P", "Y", "In", "Y", "P", "P", "Y", "Y", "Y", "P", "Ni", "Ni", "Ni", "Ni", "Y", "Y", "Y", "Y", "Ni", "Ni", "Ni", "Ni", "Y", "Y", "Y", "Y"], "cartesian_positions_angstrom": [[-0.026, 3.47, -15.383], [-0.012, 9.168, -15.362], [-2.033, 7.919, -14.834], [1.996, 7.91, -14.801], [-2.056, 5.02, -14.036], [2.007, 4.997, -14.002], [-0.03, 2.18, -12.503], [-0.008, 7.91, -12.461], [-0.053, 5.066, -12.19], [-0.002, 10.758, -12.076], [-2.038, 7.851, -10.471], [2.001, 7.916, -10.467], [1.068, 4.346, -10.281], [-1.971, 5.092, -10.213], [2.929, 5.775, -10.063], [-1.923, 8.559, -7.985], [1.972, 8.524, -7.984], [0.007, 10.294, -8.051], [-0.041, 4.414, -8.008], [4.002, 5.714, -6.003], [-2.001, 7.021, -6.003], [0.0, 5.714, -6.003], [2.001, 7.021, -6.003], [0.0, 10.119, -4.002], [2.001, 2.857, -4.002], [0.0, 4.406, -4.002], [-2.001, 2.857, -4.002], [4.002, 5.714, -2.001], [-2.001, 7.021, -2.001], [0.0, 5.714, -2.001], [2.001, 7.021, -2.001], [0.0, 10.119, 0.0], [2.001, 2.857, 0.0], [0.0, 4.406, 0.0], [-2.001, 2.857, 0.0], [4.002, 5.714, 2.001], [-2.001, 7.021, 2.001], [0.0, 5.714, 2.001], [2.001, 7.021, 2.001], [0.0, 10.119, 4.002], [2.001, 2.857, 4.002], [0.0, 4.406, 4.002], [-2.001, 2.857, 4.002], [4.002, 5.714, 6.003], [-2.001, 7.021, 6.003], [0.0, 5.714, 6.003], [2.001, 7.021, 6.003], [0.034, 10.039, 7.872], [-0.021, 4.4, 8.003], [-2.01, 8.572, 8.042], [2.025, 8.48, 8.103], [0.05, 11.342, 9.784], [-0.05, 5.731, 9.981], [-2.042, 7.132, 10.108], [2.049, 6.973, 10.164], [0.687, 10.164, 12.077], [-0.364, 4.723, 12.224], [-0.047, 1.955, 12.184], [-0.219, 7.509, 12.51], [2.038, 4.664, 13.964], [2.027, 7.5, 14.162], [-2.101, 7.549, 14.387], [-1.913, 4.648, 14.907], [0.084, 7.486, 16.209], [-0.129, 1.683, 16.252], [1.964, 5.131, 16.638], [0.022, 10.264, 17.06], [-0.082, 4.551, 17.027], [-2.032, 3.44, 17.651], [1.975, 3.144, 17.734], [1.964, 6.287, 19.068], [-2.017, 6.027, 18.793], [0.062, 3.265, 19.748], [-0.116, 8.992, 19.752], [0.008, 0.582, 20.897], [-0.058, 6.294, 20.899], [1.976, 7.686, 21.431], [-2.031, 7.569, 21.342], [1.969, 4.901, 22.403], [-2.024, 4.813, 22.361], [-0.001, 2.022, 23.379], [-0.048, 7.753, 23.358]]}}, {"contact_face": "(110)", "contact_strains_percent": [4.1, -3.2], "area_angstrom2": 45.7, "formula": "Ga12In14Ni13P29Y17", "electron_barrier_eV": 0.49, "hole_barrier_eV": 1.24, "interface_energy_J_per_m2": -1.56, "rough_electron_barriers_at_the_semiconductors_upper_and_lower_faces_from_the_field_in_its_middle_eV": [0.41, 0.56], "k_mesh": [6, 4, 1], "largest_force_eV_per_angstrom": 0.079, "relaxation_settled": true, "thickest_mixed_layer_angstrom": 4.0, "contact_atoms": 30, "contact_atoms_over_3.6_angstrom_from_the_semiconductors": 11, "structure_from_the_learned_potential": {"lattice_angstrom": [[0.0, 5.714, 0.0], [-8.004, 0.0, 0.0], [0.582, -2.682, 40.514]], "species": ["Y", "Ni", "Ni", "Y", "P", "Y", "P", "Ni", "P", "Ni", "P", "Y", "In", "Y", "P", "In", "P", "P", "Ga", "Ga", "In", "In", "P", "P", "Ga", "P", "Ga", "P", "P", "In", "P", "In", "Ga", "P", "Ga", "P", "P", "In", "P", "In", "Ga", "P", "Ga", "P", "P", "In", "P", "In", "Ga", "P", "Ga", "P", "P", "P", "In", "In", "Ga", "Ga", "P", "Y", "P", "In", "Y", "P", "Y", "In", "Ni", "P", "Y", "Y", "Ni", "Ni", "Y", "Y", "Ni", "Ni", "Y", "Y", "Ni", "Ni", "Y", "Y", "Ni", "Ni", "Y"], "cartesian_positions_angstrom": [[-3.752, 1.293, -18.158], [-4.674, 3.977, -17.809], [-1.232, 1.072, -16.611], [-2.334, 4.1, -16.332], [-4.876, 5.486, -16.235], [-6.635, 2.382, -16.02], [-7.787, 5.254, -15.663], [-3.499, 1.243, -15.149], [-1.423, 2.036, -14.62], [-0.482, 3.92, -14.086], [-5.04, 2.201, -13.705], [-5.548, 5.062, -13.622], [-2.334, 5.494, -13.222], [-7.725, 1.948, -12.232], [-7.821, 4.759, -12.084], [-4.084, 3.031, -11.403], [-2.082, 1.445, -10.31], [-5.932, 1.362, -10.079], [-4.008, 5.578, -10.063], [-8.003, 5.658, -9.898], [-2.036, 2.778, -8.082], [-5.965, 2.848, -8.004], [-0.02, 4.357, -7.972], [-3.976, 4.416, -7.982], [-4.002, 0.0, -6.003], [-6.003, 1.308, -6.003], [0.0, 0.0, -6.003], [-2.001, 1.308, -6.003], [-4.002, 4.406, -4.002], [-6.003, 2.857, -4.002], [0.0, 4.406, -4.002], [-2.001, 2.857, -4.002], [-4.002, 0.0, -2.001], [-6.003, 1.308, -2.001], [0.0, 0.0, -2.001], [-2.001, 1.308, -2.001], [-4.002, 4.406, 0.0], [-6.003, 2.857, 0.0], [0.0, 4.406, 0.0], [-2.001, 2.857, 0.0], [-4.002, 0.0, 2.001], [-6.003, 1.308, 2.001], [0.0, 0.0, 2.001], [-2.001, 1.308, 2.001], [-4.002, 4.406, 4.002], [-6.003, 2.857, 4.002], [0.0, 4.406, 4.002], [-2.001, 2.857, 4.002], [-4.002, 0.0, 6.003], [-6.003, 1.308, 6.003], [0.0, 0.0, 6.003], [-2.001, 1.308, 6.003], [-3.954, 4.394, 7.95], [-0.068, 4.488, 8.088], [-6.017, 2.886, 7.944], [-1.994, 2.738, 8.069], [-6.814, 4.917, 10.172], [-4.45, 5.273, 10.134], [-5.821, 1.527, 10.085], [-1.718, 4.9, 10.711], [-1.935, 2.05, 10.541], [-4.17, 2.822, 11.764], [-7.622, 2.059, 12.099], [-7.566, 4.886, 12.479], [-4.897, 5.546, 13.483], [-1.721, 5.707, 14.013], [-5.322, 2.761, 14.09], [-6.997, 1.469, 14.742], [-2.732, 2.81, 14.78], [-7.292, 4.295, 15.632], [-0.598, 1.642, 16.194], [-4.608, 4.224, 16.132], [-5.308, 1.388, 16.888], [-2.202, 5.369, 17.207], [-2.762, 2.582, 17.521], [-7.525, 5.554, 18.237], [-0.267, 2.669, 18.755], [-5.119, 4.221, 18.994], [-6.056, 1.221, 19.632], [-2.392, 4.175, 19.708], [-3.29, 1.418, 20.114], [-0.222, 5.48, 21.053], [-1.146, 2.63, 21.524], [-5.526, 5.582, 21.508], [-6.458, 2.684, 22.166]]}, "structure_relaxed_in_r2scan": {"lattice_angstrom": [[0.0, 5.714, 0.0], [-8.004, 0.0, 0.0], [0.553, -2.719, 40.557]], "species": ["Y", "Ni", "Ni", "Y", "P", "Y", "P", "Ni", "P", "Ni", "P", "Y", "In", "Y", "P", "In", "P", "P", "Ga", "Ga", "In", "In", "P", "P", "Ga", "P", "Ga", "P", "P", "In", "P", "In", "Ga", "P", "Ga", "P", "P", "In", "P", "In", "Ga", "P", "Ga", "P", "P", "In", "P", "In", "Ga", "P", "Ga", "P", "P", "P", "In", "In", "Ga", "Ga", "P", "Y", "P", "In", "Y", "P", "Y", "In", "Ni", "P", "Y", "Y", "Ni", "Ni", "Y", "Y", "Ni", "Ni", "Y", "Y", "Ni", "Ni", "Y", "Y", "Ni", "Ni", "Y"], "cartesian_positions_angstrom": [[-3.728, 1.286, -18.175], [-4.681, 3.929, -17.736], [-1.203, 1.116, -16.658], [-2.239, 4.134, -16.457], [-4.846, 5.511, -16.249], [-6.627, 2.404, -16.018], [-7.758, 5.316, -15.618], [-3.536, 1.307, -15.14], [-1.424, 2.072, -14.648], [-0.464, 3.927, -14.118], [-5.088, 2.218, -13.679], [-5.502, 5.079, -13.667], [-2.285, 5.518, -13.29], [-7.716, 1.953, -12.257], [-7.77, 4.752, -12.124], [-4.119, 3.107, -11.396], [-2.142, 1.376, -10.328], [-5.941, 1.345, -10.07], [-4.046, 5.55, -9.998], [-8.018, 5.637, -9.944], [-2.049, 2.751, -8.115], [-5.992, 2.838, -8.022], [-0.046, 4.353, -7.98], [-3.989, 4.385, -7.932], [-4.002, 0.0, -6.003], [-6.003, 1.308, -6.003], [0.0, 0.0, -6.003], [-2.001, 1.308, -6.003], [-4.002, 4.406, -4.002], [-6.003, 2.857, -4.002], [0.0, 4.406, -4.002], [-2.001, 2.857, -4.002], [-4.002, 0.0, -2.001], [-6.003, 1.308, -2.001], [0.0, 0.0, -2.001], [-2.001, 1.308, -2.001], [-4.002, 4.406, 0.0], [-6.003, 2.857, 0.0], [0.0, 4.406, 0.0], [-2.001, 2.857, 0.0], [-4.002, 0.0, 2.001], [-6.003, 1.308, 2.001], [0.0, 0.0, 2.001], [-2.001, 1.308, 2.001], [-4.002, 4.406, 4.002], [-6.003, 2.857, 4.002], [0.0, 4.406, 4.002], [-2.001, 2.857, 4.002], [-4.002, 0.0, 6.003], [-6.003, 1.308, 6.003], [0.0, 0.0, 6.003], [-2.001, 1.308, 6.003], [-3.953, 4.393, 7.931], [-0.054, 4.487, 8.072], [-6.014, 2.903, 7.938], [-1.972, 2.763, 8.074], [-6.83, 4.846, 10.214], [-4.501, 5.303, 10.079], [-5.85, 1.573, 10.097], [-1.788, 4.94, 10.782], [-1.92, 2.075, 10.542], [-4.17, 2.808, 11.771], [-7.612, 2.083, 12.131], [-7.63, 4.922, 12.498], [-4.916, 5.534, 13.453], [-1.759, 5.717, 13.999], [-5.278, 2.734, 14.089], [-6.922, 1.479, 14.752], [-2.725, 2.837, 14.771], [-7.261, 4.312, 15.603], [-0.613, 1.649, 16.076], [-4.555, 4.158, 16.187], [-5.27, 1.346, 16.915], [-2.14, 5.378, 17.231], [-2.819, 2.592, 17.531], [-7.483, 5.524, 18.17], [-0.289, 2.619, 18.656], [-5.124, 4.166, 19.031], [-6.099, 1.157, 19.632], [-2.397, 4.095, 19.733], [-3.316, 1.385, 20.194], [-0.225, 5.457, 21.001], [-1.111, 2.701, 21.471], [-5.516, 5.607, 21.507], [-6.488, 2.672, 22.246]]}}, {"contact_face": "(100)", "contact_strains_percent": [3.3, -0.9], "area_angstrom2": 68.6, "formula": "Ga18In17Ni23P40Y29", "electron_barrier_eV": 0.84, "hole_barrier_eV": 0.9, "interface_energy_J_per_m2": -1.38, "rough_electron_barriers_at_the_semiconductors_upper_and_lower_faces_from_the_field_in_its_middle_eV": [0.78, 0.9], "depth_of_the_deepest_atom_whose_bonding_differs_from_the_bulks_angstrom": 3.7, "k_mesh": [4, 4, 1], "largest_force_eV_per_angstrom": 0.084, "relaxation_settled": true, "thickest_mixed_layer_angstrom": 2.9, "contact_atoms": 52, "contact_atoms_over_3.6_angstrom_from_the_semiconductors": 21, "structure_from_the_learned_potential": {"lattice_angstrom": [[4.002, 5.714, 0.0], [-8.004, 5.714, 0.0], [-3.889, -0.173, 40.06]], "species": ["Ni", "Ni", "Ni", "Ni", "Ni", "P", "P", "Ni", "P", "Y", "Y", "Y", "Y", "Y", "P", "Y", "P", "P", "P", "Ga", "Ga", "Ga", "In", "In", "In", "P", "P", "P", "Ga", "P", "Ga", "P", "Ga", "P", "P", "In", "P", "In", "P", "In", "Ga", "P", "Ga", "P", "Ga", "P", "P", "In", "P", "In", "P", "In", "Ga", "P", "Ga", "P", "Ga", "P", "P", "In", "P", "In", "P", "In", "Ga", "P", "Ga", "P", "Ga", "P", "P", "P", "P", "In", "In", "In", "Ga", "Ga", "Ga", "P", "P", "P", "In", "P", "P", "Y", "Y", "Y", "Y", "Y", "In", "P", "Ni", "Ni", "Ni", "Ni", "Ni", "Y", "Y", "Y", "Y", "Y", "Y", "Ni", "Ni", "Ni", "Ni", "Ni", "Ni", "Y", "Y", "Y", "Y", "Y", "Y", "Ni", "Ni", "Ni", "Ni", "Ni", "Ni", "Y", "Y", "Y", "Y", "Y", "Y"], "cartesian_positions_angstrom": [[2.854, 5.169, -14.993], [-2.31, 3.483, -14.9], [-3.795, 7.227, -14.453], [0.885, 6.85, -14.58], [-0.867, 1.757, -14.26], [-3.764, 5.036, -14.179], [-5.447, 8.735, -13.994], [-3.279, 9.461, -14.008], [-7.529, 5.835, -13.572], [-1.479, 6.52, -13.199], [2.065, 5.389, -12.383], [-2.686, 3.158, -12.226], [0.603, 2.262, -12.0], [-5.494, 5.013, -12.02], [-0.451, 4.643, -11.586], [-3.876, 8.247, -11.394], [-1.121, 8.201, -10.955], [2.321, 7.089, -10.136], [-5.949, 6.9, -9.937], [-3.94, 11.046, -9.996], [0.058, 6.204, -9.925], [-3.583, 5.889, -9.644], [-2.133, 8.26, -8.261], [-1.993, 2.915, -8.002], [1.906, 2.904, -7.977], [-0.034, 4.576, -8.05], [-4.102, 4.314, -7.949], [-3.991, 10.026, -7.896], [-4.002, 5.714, -6.003], [-2.001, 7.021, -6.003], [4.002, 5.714, -6.003], [-6.003, 7.021, -6.003], [0.0, 5.714, -6.003], [2.001, 7.021, -6.003], [-4.002, 4.406, -4.002], [-2.001, 8.57, -4.002], [-4.002, 10.119, -4.002], [2.001, 2.857, -4.002], [0.0, 4.406, -4.002], [-2.001, 2.857, -4.002], [-4.002, 5.714, -2.001], [-2.001, 7.021, -2.001], [4.002, 5.714, -2.001], [-6.003, 7.021, -2.001], [0.0, 5.714, -2.001], [2.001, 7.021, -2.001], [-4.002, 4.406, 0.0], [-2.001, 8.57, 0.0], [-4.002, 10.119, 0.0], [2.001, 2.857, 0.0], [0.0, 4.406, 0.0], [-2.001, 2.857, 0.0], [-4.002, 5.714, 2.001], [-2.001, 7.021, 2.001], [4.002, 5.714, 2.001], [-6.003, 7.021, 2.001], [0.0, 5.714, 2.001], [2.001, 7.021, 2.001], [-4.002, 4.406, 4.002], [-2.001, 8.57, 4.002], [-4.002, 10.119, 4.002], [2.001, 2.857, 4.002], [0.0, 4.406, 4.002], [-2.001, 2.857, 4.002], [-4.002, 5.714, 6.003], [-2.001, 7.021, 6.003], [4.002, 5.714, 6.003], [-6.003, 7.021, 6.003], [0.0, 5.714, 6.003], [2.001, 7.021, 6.003], [-0.042, 4.321, 7.912], [-4.01, 4.44, 7.958], [-3.982, 10.089, 7.977], [-1.961, 8.55, 8.055], [-5.998, 8.546, 8.06], [-2.082, 2.774, 8.062], [-0.25, 5.476, 9.929], [-3.964, 5.878, 9.835], [-3.958, 11.385, 9.95], [-1.974, 7.123, 10.147], [-6.046, 7.172, 10.26], [1.888, 6.806, 10.123], [-1.303, 3.227, 11.386], [-3.672, 4.281, 11.55], [-4.04, 10.245, 12.05], [-0.378, 7.575, 12.463], [1.49, 3.61, 12.523], [-5.648, 5.677, 12.702], [-0.898, 0.971, 13.676], [-2.335, 4.7, 13.91], [-3.456, 8.473, 14.024], [0.531, 5.669, 14.446], [-6.164, 7.58, 14.635], [-0.902, 9.485, 14.706], [1.102, 7.97, 15.066], [2.407, 4.289, 15.131], [-4.247, 6.164, 15.192], [-6.784, 5.218, 16.218], [-0.064, 3.324, 16.188], [-1.439, 7.168, 16.186], [-3.456, 4.249, 17.184], [-4.749, 8.119, 17.174], [1.897, 6.205, 17.121], [-2.193, 9.021, 18.252], [0.49, 1.412, 18.204], [-0.915, 5.172, 18.216], [-2.833, 6.643, 18.704], [-4.161, 10.485, 18.705], [-1.508, 2.807, 18.701], [-5.535, 5.703, 19.769], [1.075, 3.789, 19.691], [-0.264, 7.51, 19.721], [-2.276, 4.634, 20.737], [-3.56, 8.587, 20.73], [3.105, 6.633, 20.7], [-4.814, 3.793, 21.788], [-6.118, 7.679, 21.725], [0.494, 5.64, 21.742], [-4.184, 6.194, 22.297], [2.479, 4.315, 22.187], [-2.91, 2.27, 22.209], [-6.658, 5.406, 23.282], [-0.097, 3.266, 23.279], [-1.532, 7.043, 23.162], [-3.556, 4.023, 24.452], [-4.831, 8.408, 24.3], [1.973, 6.197, 24.291]]}, "structure_relaxed_in_r2scan": {"lattice_angstrom": [[4.002, 5.714, 0.0], [-8.004, 5.714, 0.0], [-3.868, -0.186, 40.066]], "species": ["Ni", "Ni", "Ni", "Ni", "Ni", "P", "P", "Ni", "P", "Y", "Y", "Y", "Y", "Y", "P", "Y", "P", "P", "P", "Ga", "Ga", "Ga", "In", "In", "In", "P", "P", "P", "Ga", "P", "Ga", "P", "Ga", "P", "P", "In", "P", "In", "P", "In", "Ga", "P", "Ga", "P", "Ga", "P", "P", "In", "P", "In", "P", "In", "Ga", "P", "Ga", "P", "Ga", "P", "P", "In", "P", "In", "P", "In", "Ga", "P", "Ga", "P", "Ga", "P", "P", "P", "P", "In", "In", "In", "Ga", "Ga", "Ga", "P", "P", "P", "In", "P", "P", "Y", "Y", "Y", "Y", "Y", "In", "P", "Ni", "Ni", "Ni", "Ni", "Ni", "Y", "Y", "Y", "Y", "Y", "Y", "Ni", "Ni", "Ni", "Ni", "Ni", "Ni", "Y", "Y", "Y", "Y", "Y", "Y", "Ni", "Ni", "Ni", "Ni", "Ni", "Ni", "Y", "Y", "Y", "Y", "Y", "Y"], "cartesian_positions_angstrom": [[2.824, 5.152, -14.966], [-2.29, 3.464, -14.882], [-3.869, 7.189, -14.385], [0.906, 6.845, -14.555], [-0.834, 1.742, -14.297], [-3.716, 5.012, -14.186], [-5.459, 8.743, -14.003], [-3.296, 9.417, -14.001], [-7.538, 5.788, -13.578], [-1.483, 6.515, -13.188], [2.081, 5.357, -12.355], [-2.679, 3.164, -12.229], [0.621, 2.227, -12.069], [-5.486, 4.972, -12.065], [-0.425, 4.611, -11.598], [-3.847, 8.206, -11.333], [-1.078, 8.146, -10.925], [2.306, 7.096, -10.14], [-5.953, 6.893, -9.983], [-3.944, 11.075, -9.986], [0.081, 6.169, -9.939], [-3.641, 5.886, -9.63], [-2.195, 8.232, -8.27], [-2.009, 2.928, -8.007], [1.924, 2.912, -8.004], [-0.042, 4.581, -8.049], [-4.133, 4.297, -7.934], [-3.985, 10.045, -7.892], [-4.002, 5.714, -6.003], [-2.001, 7.021, -6.003], [4.002, 5.714, -6.003], [-6.003, 7.021, -6.003], [0.0, 5.714, -6.003], [2.001, 7.021, -6.003], [-4.002, 4.406, -4.002], [-2.001, 8.57, -4.002], [-4.002, 10.119, -4.002], [2.001, 2.857, -4.002], [0.0, 4.406, -4.002], [-2.001, 2.857, -4.002], [-4.002, 5.714, -2.001], [-2.001, 7.021, -2.001], [4.002, 5.714, -2.001], [-6.003, 7.021, -2.001], [0.0, 5.714, -2.001], [2.001, 7.021, -2.001], [-4.002, 4.406, 0.0], [-2.001, 8.57, 0.0], [-4.002, 10.119, 0.0], [2.001, 2.857, 0.0], [0.0, 4.406, 0.0], [-2.001, 2.857, 0.0], [-4.002, 5.714, 2.001], [-2.001, 7.021, 2.001], [4.002, 5.714, 2.001], [-6.003, 7.021, 2.001], [0.0, 5.714, 2.001], [2.001, 7.021, 2.001], [-4.002, 4.406, 4.002], [-2.001, 8.57, 4.002], [-4.002, 10.119, 4.002], [2.001, 2.857, 4.002], [0.0, 4.406, 4.002], [-2.001, 2.857, 4.002], [-4.002, 5.714, 6.003], [-2.001, 7.021, 6.003], [4.002, 5.714, 6.003], [-6.003, 7.021, 6.003], [0.0, 5.714, 6.003], [2.001, 7.021, 6.003], [-0.028, 4.333, 7.917], [-4.007, 4.447, 7.962], [-3.983, 10.092, 7.97], [-1.961, 8.555, 8.054], [-5.994, 8.54, 8.066], [-2.07, 2.793, 8.048], [-0.205, 5.519, 9.932], [-3.95, 5.89, 9.84], [-3.966, 11.384, 9.946], [-1.97, 7.14, 10.154], [-6.048, 7.16, 10.267], [1.917, 6.855, 10.082], [-1.303, 3.24, 11.397], [-3.646, 4.291, 11.552], [-4.068, 10.229, 12.021], [-0.451, 7.609, 12.516], [1.485, 3.559, 12.56], [-5.667, 5.629, 12.697], [-0.915, 0.953, 13.659], [-2.366, 4.692, 13.944], [-3.49, 8.48, 14.087], [0.524, 5.658, 14.434], [-6.136, 7.545, 14.631], [-0.947, 9.459, 14.707], [1.084, 7.941, 15.056], [2.386, 4.288, 15.147], [-4.248, 6.143, 15.237], [-6.792, 5.238, 16.247], [-0.05, 3.294, 16.2], [-1.435, 7.159, 16.202], [-3.466, 4.244, 17.19], [-4.736, 8.129, 17.199], [1.894, 6.204, 17.143], [-2.214, 9.008, 18.259], [0.485, 1.401, 18.229], [-0.928, 5.158, 18.222], [-2.798, 6.638, 18.729], [-4.136, 10.499, 18.732], [-1.461, 2.821, 18.714], [-5.523, 5.686, 19.78], [1.098, 3.793, 19.712], [-0.242, 7.529, 19.726], [-2.261, 4.641, 20.768], [-3.567, 8.566, 20.75], [3.134, 6.643, 20.721], [-4.814, 3.786, 21.773], [-6.118, 7.659, 21.745], [0.54, 5.663, 21.754], [-4.204, 6.178, 22.303], [2.456, 4.318, 22.217], [-2.918, 2.263, 22.229], [-6.666, 5.374, 23.283], [-0.094, 3.292, 23.293], [-1.547, 7.047, 23.172], [-3.545, 4.039, 24.43], [-4.832, 8.396, 24.332], [1.966, 6.213, 24.31]]}}], "notes_on_the_results": {"notes": ["in cells 1, 2 and 3 the two interfaces together are rich in the semiconductor's anions, as the search could choose among a face's endings and add atoms; a real contact with fewer to draw on could have another barrier", "in all of its cells the two crystals have mixed, so the interface isn't abrupt: the barrier there is that of the mixed layer found, and not of the contact's own crystal and face, and the interface energy includes the heat of that reaction, as far as this thin cell and short search let it go", "the search could add or remove atoms at the chemical potentials given, as if from a reservoir, and the interface energy includes what that gained; had the two crystals been their only source, with pure elements left over or the alloy's proportions shifted, the same cells would give −1.03 J/m², or less if those elements reacted in turn"]}, "run_times": ["structure search with the learned potential PET-MAD, 3 runs (82 to 127 atoms): 454 to 564 s each on 16 vCPUs (AMD EPYC, Intel Xeon).", "r²SCAN relaxation in our DFT code, 3 runs (82 to 127 atoms): 73 to 185 s each on 16 vCPUs (AMD EPYC).", "r²SCAN single point in our DFT code (82 atoms): 257 s on 16 vCPUs (AMD EPYC).", "r²SCAN single point in our DFT code, 2 runs (85 to 127 atoms): 161 to 308 s each on 16 vCPUs (AMD EPYC)."]}